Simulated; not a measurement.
{"formula": "Ba6Os2ON6", "space_group": "R-3", "property": "shifts of the vibrations at Γ with pressure", "method": {"name": "harmonic modes at Γ, from force constants by displacements in r²SCAN, in cells with 2% less and more volume, with the shape and atoms relaxed, in the same magnetic order", "program": "The DFT code, with our own scripts for the modes and their slopes", "known_error": "In our only test on a metal, Sb, the slope was nearly twice the measured one, while in 14 insulators without moments, half of 62 measured slopes, all under 10 cm⁻¹ per GPa, were met within 0.4."}, "notes": ["A Grüneisen parameter is −d ln ν/d ln V, and a slope is that times the frequency over the bulk modulus, both at zero pressure and 0 K.", "In our tests, two codes' Grüneisen parameters differed by up to 0.15 for lines above 170 cm⁻¹, and mostly by up to 0.4 for those from 90 to 150, and none under 90 was compared. For a line near 90 cm⁻¹ that pressure softens fast, they were −5.9 and −4.4.", "In our tests on 20 non-magnetic metals in r²SCAN, 1.5 times the k-points along each axis changed the highest line's Grüneisen parameter by 3% or less in 18, and by 10 and 14% in the other two.", "The magnetic order lowers the symmetry, and so splits some lines. Their means are given.", "The k-points can move a metal's low modes far: in our tests a denser mesh raised one by half in one metal, and made a large imaginary one real in another.", "The values leave out spin–orbit coupling.", "The remaining notes are on the crystal's structure and ground state.", "The magnetic orders were compared without spin–orbit coupling, which is strong on Os, and can change which is lowest.", "r²SCAN can give a metal moments that are too large, or that the real one lacks, and can choose the wrong order."], "caution": "Some of these results are doubtful; see the notes after them.", "structure": {"cell": {"a": 8.087, "c": 17.32}, "sites": [["Ba", "18f", 0.0146, 0.4317, 0.7482], ["Os", "6c", 0, 0, 0.2492], ["O", "3a", 0, 0, 0], ["N", "18f", 0.0061, 0.2277, 0.2486]], "relaxed_in": "r²SCAN", "starting_structure": "a calculated one from the Materials Project"}, "values": {"highest_mode_slope_cm-1_per_GPa": 5.7, "highest_mode_gruneisen_parameter": 0.38, "least_gruneisen_parameter_of_modes_from_50_cm-1": -0.64, "modes": [{"frequency_cm-1": 50, "symmetry": "Eg", "allowed_in": "Raman", "gruneisen_parameter": 4.2, "slope_cm-1_per_GPa": 3.6, "kinetic_energy_and_motion": "Ba 93%"}, {"frequency_cm-1": 63, "symmetry": "Eu", "allowed_in": "infrared", "gruneisen_parameter": 2.9, "slope_cm-1_per_GPa": 3.1, "kinetic_energy_and_motion": "Ba 96%"}, {"frequency_cm-1": 70, "symmetry": "Eg", "allowed_in": "Raman", "gruneisen_parameter": 0.9, "slope_cm-1_per_GPa": 1.1, "kinetic_energy_and_motion": "Ba 96%"}, {"frequency_cm-1": 71, "symmetry": "Au", "allowed_in": "infrared", "gruneisen_parameter": 4.2, "slope_cm-1_per_GPa": 5.2, "kinetic_energy_and_motion": "Os 61%, Ba 35%; shifts OsN₃ groups"}, {"frequency_cm-1": 72, "symmetry": "Ag", "allowed_in": "Raman", "gruneisen_parameter": 0.8, "slope_cm-1_per_GPa": 0.9, "kinetic_energy_and_motion": "Os 86%; shifts OsN₃ groups"}, {"frequency_cm-1": 85, "symmetry": "Eg", "allowed_in": "Raman", "gruneisen_parameter": 0.3, "slope_cm-1_per_GPa": 0.5, "kinetic_energy_and_motion": "Os 53%, Ba 39%; shifts OsN₃ groups"}, {"frequency_cm-1": 87, "symmetry": "Ag", "allowed_in": "Raman", "gruneisen_parameter": 2.1, "slope_cm-1_per_GPa": 3.2, "kinetic_energy_and_motion": "Ba 97%"}, {"frequency_cm-1": 93, "symmetry": "Ag", "allowed_in": "Raman", "gruneisen_parameter": 2.4, "slope_cm-1_per_GPa": 3.8, "kinetic_energy_and_motion": "Ba 95%"}, {"frequency_cm-1": 96, "symmetry": "Au", "allowed_in": "infrared", "gruneisen_parameter": 0.7, "slope_cm-1_per_GPa": 1.2, "kinetic_energy_and_motion": "Ba 100%"}, {"frequency_cm-1": 108, "symmetry": "Eu", "allowed_in": "infrared", "gruneisen_parameter": 0.7, "slope_cm-1_per_GPa": 1.4, "kinetic_energy_and_motion": "Ba 68%, Os 29%"}, {"frequency_cm-1": 110, "symmetry": "Au", "allowed_in": "infrared", "gruneisen_parameter": 1.6, "slope_cm-1_per_GPa": 3.0, "kinetic_energy_and_motion": "Ba 100%"}, {"frequency_cm-1": 130, "symmetry": "Eu", "allowed_in": "infrared", "gruneisen_parameter": 1.9, "slope_cm-1_per_GPa": 4.1, "kinetic_energy_and_motion": "Ba 65%, N 18%, Os 17%"}, {"frequency_cm-1": 133, "symmetry": "Eg", "allowed_in": "Raman", "gruneisen_parameter": 2.2, "slope_cm-1_per_GPa": 4.9, "kinetic_energy_and_motion": "Ba 69%, Os 21%"}, {"frequency_cm-1": 146, "symmetry": "Ag", "allowed_in": "Raman", "gruneisen_parameter": 1.3, "slope_cm-1_per_GPa": 3.2, "kinetic_energy_and_motion": "Ba 98%"}, {"frequency_cm-1": 179, "symmetry": "Eu", "allowed_in": "infrared", "gruneisen_parameter": 1.79, "slope_cm-1_per_GPa": 5.5, "kinetic_energy_and_motion": "N 95%; turns OsN₃ groups"}, {"frequency_cm-1": 180, "symmetry": "Au", "allowed_in": "infrared", "gruneisen_parameter": 1.19, "slope_cm-1_per_GPa": 3.6, "kinetic_energy_and_motion": "N 98%; turns OsN₃ groups"}, {"frequency_cm-1": 193, "symmetry": "Eu", "allowed_in": "infrared", "gruneisen_parameter": -0.64, "slope_cm-1_per_GPa": -2.1, "kinetic_energy_and_motion": "N 56%, O 28%; bends OsN₃ groups"}, {"frequency_cm-1": 204, "symmetry": "Ag", "allowed_in": "Raman", "gruneisen_parameter": 1.11, "slope_cm-1_per_GPa": 3.9, "kinetic_energy_and_motion": "N 97%; turns OsN₃ groups"}, {"frequency_cm-1": 208, "symmetry": "Eg", "allowed_in": "Raman", "gruneisen_parameter": 2.03, "slope_cm-1_per_GPa": 7.2, "kinetic_energy_and_motion": "N 97%; turns OsN₃ groups"}, {"frequency_cm-1": 238, "symmetry": "Au", "allowed_in": "infrared", "gruneisen_parameter": 0.86, "slope_cm-1_per_GPa": 3.5, "kinetic_energy_and_motion": "O 97%"}, {"frequency_cm-1": 268, "symmetry": "Au", "allowed_in": "infrared", "gruneisen_parameter": 1.26, "slope_cm-1_per_GPa": 5.8, "kinetic_energy_and_motion": "N 89%; bends OsN₃ groups"}, {"frequency_cm-1": 274, "symmetry": "Ag", "allowed_in": "Raman", "gruneisen_parameter": 1.21, "slope_cm-1_per_GPa": 5.6, "kinetic_energy_and_motion": "N 94%; bends OsN₃ groups"}, {"frequency_cm-1": 283, "symmetry": "Eg", "allowed_in": "Raman", "gruneisen_parameter": -0.4, "slope_cm-1_per_GPa": -1.9, "kinetic_energy_and_motion": "N 93%; bends OsN₃ groups"}, {"frequency_cm-1": 284, "symmetry": "Eu", "allowed_in": "infrared", "gruneisen_parameter": 0.65, "slope_cm-1_per_GPa": 3.2, "kinetic_energy_and_motion": "O 68%, N 28%"}, {"frequency_cm-1": 650, "symmetry": "Eu", "allowed_in": "infrared", "gruneisen_parameter": 0.35, "slope_cm-1_per_GPa": 3.9, "kinetic_energy_and_motion": "N 92%; stretches Os–N antisymmetrically"}, {"frequency_cm-1": 675, "symmetry": "Eg", "allowed_in": "Raman", "gruneisen_parameter": -0.07, "slope_cm-1_per_GPa": -0.8, "kinetic_energy_and_motion": "N 91%; stretches Os–N antisymmetrically"}, {"frequency_cm-1": 693, "symmetry": "Au", "allowed_in": "infrared", "gruneisen_parameter": 0.8, "slope_cm-1_per_GPa": 9.4, "kinetic_energy_and_motion": "N 100%; stretches Os–N symmetrically"}, {"frequency_cm-1": 886, "symmetry": "Ag", "allowed_in": "Raman", "gruneisen_parameter": 0.38, "slope_cm-1_per_GPa": 5.7, "kinetic_energy_and_motion": "N 100%; stretches Os–N symmetrically"}], "bulk_modulus_GPa": 59, "percent_change_of_axes_for_1_percent_of_volume": {"a": 0.24, "c": 0.52}}, "ground_state": {"method": "r²SCAN", "program": "dft", "energy_above_hull_meV_per_atom": 0, "magnetic_order": "ferromagnetic", "kind_of_order_is_decided_in_this_method": false}, "notes_on_the_results": {"notes": ["If it's really a metal, free electrons largely hide the infrared lines.", "A separate calculation of its harmonic spectrum, by frozen waves, found no imaginary mode at its own wavevectors.", "The remaining notes are on the crystal's structure and ground state.", "The magnetic order is undecided, since the lowest states are too close to rank with confidence.", "A distortion to a lower symmetry strains the crystal by up to 0.6% and shifts atoms by up to 0.04 Å, which is averaged out in the structure that is given."]}, "run_times": {"this_property": ["r²SCAN relaxation in a fixed cell, 9 runs (15 atoms, 294 k-points, spin-polarised): from 89 s (2 steps) to 3.4 min (7 steps) on 16 vCPUs (AMD EPYC), summing to 23 min.", "r²SCAN finite-difference Γ-point phonons with their ground state, 3 runs (15 atoms, 294 k-points, spin-polarised): 38 to 72 min each on 16 vCPUs, summing to 2.5 h.", "Together these used 47 vCPU-hours."]}}